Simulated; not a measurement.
{"subject": "A step of wet etching: the Ge–O bond of GeCl(OH)₂–OGeH₃, attacked in water by H₃PO₄, with 3 further water molecules", "context": "The cluster is a free molecule that stands for one site of GeO₂, with no lattice to hold it. The etchant is met in hot phosphoric acid. Clusters and etchants are crossed systematically, so this needn't be a workable etch, and one step's rate isn't a film's etch rate.", "cluster_smiles": "[OH][Ge:1]([OH])([Cl])[O:2][GeH3]", "etchant_smiles": "[OH:3]P(O)(O)=O", "numbered_atoms": "1 is the centre, 2 leaves it, and 3 or an atom like it attacks. Protons on N, O, S and halogens are free to move, so the names are of the starting forms.", "total_charge": 0, "method": {"search": "A learned potential (OrbMol-v2), with a correction for the solvent that we fitted to DFT, searched at random for the complexes, intermediates and saddles, with protons passing directly or by way of the other molecules. It kept only paths on which the named etchant breaks the named bond, though a water may bind the centre too, and which leave the cluster's other bonds whole. So an attack by another of the molecules, on another bond or on a capping group may be faster. Most of that search ran on a quicker network that we taught to copy the potential, which then refined the lowest. All structures are closed shells, so no path by way of radicals, or of the solid's own electrons and holes, was searched.", "structures_and_vibrations": "B3LYP-D4 in PySCF, in a C-PCM continuum of water with SMD's radii (but at least 2 Å for metals), then converged the lowest candidates, followed each saddle downhill to both its ends by relaxations in short steps, and gave the vibrations, by differences of its forces. Its basis is def2-SVP on H to F, and def2-TZVP on heavier atoms without the main groups' f functions, with diffuse functions on N, chalcogens and halogens. Every structure, vibration and energy here is from DFT or beyond. ", "energies": "Final energies are single points by PySCF, in the def2-TZVPD basis with density fitting, in SMD's continuum of water at 25 °C, with SMD18's radii for Br and I and at least 2 Å for each metal. Elements past Kr have def2's scalar-relativistic core potentials, and there is no other relativity, no spin–orbit coupling and no counterpoise correction. The second continuum is C-PCM, with 1.2 times the van der Waals radii (1.32 Å for H, and at least 2.4 Å for metals) and no surface tensions. The values in a vacuum are on the same structures. There most ions with two or more negative charges don't bind their last electrons, which only the basis holds in. CCSD(T) is a composite estimate of its basis limit in a vacuum, with ωB97M-V's solvation energy added: Hartree–Fock in quadruple zeta, MP2's correlation extrapolated from triple and quadruple zeta (both by PySCF), and Psi4's DLPNO-CCSD(T) less its local MP2 in triple zeta, with its normal cut-offs, but for a tight one on pairs and looser ones on triples. The bases are jun-cc-pV(n+d)Z for H, B to F and Al to Cl, cc-pwCVnZ for the d block, and aug-cc-pwCVnZ less its highest diffuse shell for the heavier p block, with core potentials from Cu on. The d block's outer cores and the heavier p block's d shells are correlated, and other cores are frozen. On 14 small reactions of ours, the local approximation was 0.014 eV (0.6% of their mean size) from canonical CCSD(T) on average, and at most 0.04 eV (3%), and bound every complex a little too weakly.", "charges_and_bond_orders": "Charges, Wiberg's bond orders (both in intrinsic atomic orbitals) and frontier levels are ωB97M-V's in SMD. Atoms are numbered by their lines in that point's own structure, and angles are in degrees.", "free_energies": "A free energy adds to each method's energy the zero-point and thermal terms of a rigid rotor and harmonic oscillator, with Grimme's free-rotor entropy for soft modes, at 1 mol/L. Each state is the lowest arrangement that was found for it, with no symmetry number or entropy of conformers, so values are for one bond. Changes of conformer and of hydrogen bonds, the moves of protons away from an intermediate's centre or within the reactants' and products' complexes, and a metal's uptake of water are all taken to be fast.", "barriers_and_rates": "The barrier is the largest rise in free energy along the path, from the separate reactants, their complex, or any intermediate that is reached before that rise's top. B3LYP-D4, with estimated thermal terms, judges which minima off the path are so reached. But where such a minimum seemed deep enough to raise the barrier, and its way in lay within about 30 kJ/mol of that top, ωB97M-V at 25 °C settles it for all methods. Every method's barrier is along the path that is lowest by ωB97M-V, which needn't be its own lowest. Rates are Eyring's, with no tunnelling or recrossing. The continuum is that of pure water at 25 °C at every temperature, which is a rough stand-in for a hot or concentrated bath, and its own entropy is counted in the energy. Bringing molecules together costs a gas's entropy here, so a barrier from the separate reactants probably grows too fast with temperature, by roughly 15 kJ/mol in 100 K, and these rates give no reliable activation energy."}, "known_errors": "These calculations missed their check against measurements, in every method. On 31 measured rates of molecules in water, ωB97M-V's barriers are 13 kJ/mol (17%) off on average, which is over a hundredfold in rate. It orders 49 of 53 clearly different pairs of molecules' rates rightly, but its differences are about as far off as the measured ones are large. Against 19 etch rates of Si, Ge and their compounds, each taken as one site's barrier, it's 27 kJ/mol (30%) off, and orders only 16 of 21 clear pairs rightly, so it doesn't predict selectivities. Its 22 activation energies are 30 kJ/mol (51%) too low on average. No molecule tested an oxidation, fluoride's attack on Si, or any bond of Si or Ge but Si–O, and nothing tested HfO₂, ZrO₂, a low-k film or any III–V compound but AlN. In our own tests, three new searches in place of the one, with an earlier and less thorough way of following them up, moved 102 barriers by 4 kJ/mol (6%) on average, 13 of them by over 10, and by at most 26. Converging and vibrating the structures again in a triple-zeta basis on every atom moved 21 smaller cases' barriers by 1.2 kJ/mol (1.4%) on average, and by at most 4. The forces leave out the grid's response. Adding it, on a finer grid, moved 34 structures' free energies by 0.3 kJ/mol on average (0.4% of a typical barrier), and by at most 3.", "separate_reactants": {"about": "The zero of every level is the cluster alone at 1 mol/L, and the etchant together with its waters at 1 mol/L, each in the continuum.", "cluster": {"centre": "Ge2", "centre's_charge": 1.62, "centre's_neighbours": [{"atoms": "Ge2–O5", "group": "O(Ge), which leaves", "length_ang": 1.748, "bond_order": 0.82, "charge": -0.94, "hydrogen_bonds_accepted": 0}, {"atoms": "Ge2–O1", "group": "OH", "length_ang": 1.77, "bond_order": 0.79, "charge": -0.86, "hydrogen_bonds_accepted": 0, "angle_from_the_leaving_atom": 114}, {"atoms": "Ge2–O3", "group": "OH", "length_ang": 1.767, "bond_order": 0.79, "charge": -0.86, "hydrogen_bonds_accepted": 0, "angle_from_the_leaving_atom": 112}, {"atoms": "Ge2–Cl4", "group": "Cl", "length_ang": 2.179, "bond_order": 0.82, "charge": -0.36, "hydrogen_bonds_accepted": 0, "angle_from_the_leaving_atom": 109}], "highest_filled_eV": -10.974, "lowest_empty_eV": 0.401}, "etchant_with_its_waters": {"molecules": "H₃PO₄ + 3 H₂O", "highest_filled_eV": -11.023, "imaginary_modes_counted_as_real_per_cm": ["14i"]}}, "mechanism": "associative: the centre takes a new group, and the bond breaks afterwards", "lowest_path_found": [{"point": "the reactants' complex", "molecules": "Ge₂H₅O₃Cl + H₃PO₄ + 3 H₂O", "free_energy_at_25_C_kJ_per_mol": {"ωB97M-V": 15.9, "PBE0-D3(BJ)": 6.8, "r²SCAN-D4": 5.0, "LC-ωPBE-D3(BJ)": 15.8, "ωB97M-V in C-PCM": 13.2}, "energy_without_thermal_terms_by_ωB97M-V_kJ_per_mol": -53.9, "centre": "Ge2", "centre's_charge": 1.6, "centre's_neighbours": [{"atoms": "Ge2–O5", "group": "O(Ge), which leaves", "length_ang": 1.761, "bond_order": 0.78, "charge": -0.91, "hydrogen_bonds_accepted": 1}, {"atoms": "Ge2–O1", "group": "OH", "length_ang": 1.77, "bond_order": 0.78, "charge": -0.85, "hydrogen_bonds_accepted": 1, "angle_from_the_leaving_atom": 108}, {"atoms": "Ge2–O3", "group": "OH", "length_ang": 1.759, "bond_order": 0.82, "charge": -0.87, "hydrogen_bonds_accepted": 0, "angle_from_the_leaving_atom": 110}, {"atoms": "Ge2–Cl4", "group": "Cl", "length_ang": 2.174, "bond_order": 0.84, "charge": -0.34, "hydrogen_bonds_accepted": 0, "angle_from_the_leaving_atom": 108}]}, {"point": "saddle 1", "what": "Between the two ends of its descents, Ge2–O11 forms.", "unstable_mode_per_cm": "65i", "that_mode_mostly_changes": ["Ge2–O11"], "free_energy_at_25_C_kJ_per_mol": {"ωB97M-V": 23.1, "PBE0-D3(BJ)": 22.3, "r²SCAN-D4": 18.0, "LC-ωPBE-D3(BJ)": 25.5, "ωB97M-V in C-PCM": 18.3}, "energy_without_thermal_terms_by_ωB97M-V_kJ_per_mol": -44.7, "centre": "Ge2", "centre's_charge": 1.6, "centre's_neighbours": [{"atoms": "Ge2–O5", "group": "O(Ge), which leaves", "length_ang": 1.777, "bond_order": 0.74, "charge": -0.89, "hydrogen_bonds_accepted": 2}, {"atoms": "Ge2–O1", "group": "OH", "length_ang": 1.767, "bond_order": 0.81, "charge": -0.85, "hydrogen_bonds_accepted": 0, "angle_from_the_leaving_atom": 115}, {"atoms": "Ge2–O3", "group": "OH", "length_ang": 1.784, "bond_order": 0.75, "charge": -0.82, "hydrogen_bonds_accepted": 1, "angle_from_the_leaving_atom": 113}, {"atoms": "Ge2–Cl4", "group": "Cl", "length_ang": 2.194, "bond_order": 0.81, "charge": -0.36, "hydrogen_bonds_accepted": 0, "angle_from_the_leaving_atom": 105}, {"atoms": "Ge2–O11", "group": "O(P)", "length_ang": 2.609, "bond_order": 0.12, "charge": -1.04, "hydrogen_bonds_accepted": 0, "angle_from_the_leaving_atom": 81}]}, {"point": "intermediate 1", "what": "an adduct", "molecules": "Ge₂H₈PO₇Cl + 3 H₂O", "free_energy_at_25_C_kJ_per_mol": {"ωB97M-V": 5.6, "PBE0-D3(BJ)": 0.7, "r²SCAN-D4": -5.4, "LC-ωPBE-D3(BJ)": 5.7, "ωB97M-V in C-PCM": -6.1}, "energy_without_thermal_terms_by_ωB97M-V_kJ_per_mol": -65.8, "centre": "Ge2", "centre's_charge": 1.61, "centre's_neighbours": [{"atoms": "Ge2–O5", "group": "O(Ge), which leaves", "length_ang": 1.79, "bond_order": 0.72, "charge": -0.9, "hydrogen_bonds_accepted": 1}, {"atoms": "Ge2–O1", "group": "OH", "length_ang": 1.8, "bond_order": 0.72, "charge": -0.83, "hydrogen_bonds_accepted": 1, "angle_from_the_leaving_atom": 119}, {"atoms": "Ge2–O3", "group": "OH", "length_ang": 1.799, "bond_order": 0.73, "charge": -0.82, "hydrogen_bonds_accepted": 1, "angle_from_the_leaving_atom": 118}, {"atoms": "Ge2–Cl4", "group": "Cl", "length_ang": 2.35, "bond_order": 0.6, "charge": -0.5, "hydrogen_bonds_accepted": 0, "angle_from_the_leaving_atom": 94}, {"atoms": "Ge2–O10", "group": "O(P)", "length_ang": 1.948, "bond_order": 0.45, "charge": -0.95, "hydrogen_bonds_accepted": 0, "angle_from_the_leaving_atom": 91}]}, {"point": "saddle 2", "what": "Between the two ends of its descents, H27 moves from O14 to O5.", "unstable_mode_per_cm": "340i", "that_mode_mostly_changes": ["O14–H27", "O5–H27"], "free_energy_at_25_C_kJ_per_mol": {"ωB97M-V": 21.3, "PBE0-D3(BJ)": 18.0, "r²SCAN-D4": 10.4, "LC-ωPBE-D3(BJ)": 21.2, "ωB97M-V in C-PCM": 14.5}, "energy_without_thermal_terms_by_ωB97M-V_kJ_per_mol": -45.4, "centre": "Ge2", "centre's_charge": 1.62, "centre's_neighbours": [{"atoms": "Ge2–O5", "group": "OH(Ge), which leaves", "length_ang": 1.836, "bond_order": 0.62, "charge": -0.8, "hydrogen_bonds_accepted": 0}, {"atoms": "Ge2–O1", "group": "OH", "length_ang": 1.803, "bond_order": 0.72, "charge": -0.82, "hydrogen_bonds_accepted": 1, "angle_from_the_leaving_atom": 117}, {"atoms": "Ge2–O3", "group": "OH", "length_ang": 1.793, "bond_order": 0.74, "charge": -0.82, "hydrogen_bonds_accepted": 1, "angle_from_the_leaving_atom": 118}, {"atoms": "Ge2–Cl4", "group": "Cl", "length_ang": 2.339, "bond_order": 0.61, "charge": -0.48, "hydrogen_bonds_accepted": 0, "angle_from_the_leaving_atom": 91}, {"atoms": "Ge2–O10", "group": "O(P)", "length_ang": 1.892, "bond_order": 0.52, "charge": -0.96, "hydrogen_bonds_accepted": 0, "angle_from_the_leaving_atom": 91}], "other_changing_bonds": [{"atoms": "O5–H27", "length_ang": 1.153, "bond_order": 0.47}, {"atoms": "O14–H27", "length_ang": 1.275, "bond_order": 0.36}]}, {"point": "intermediate 2", "what": "an adduct", "molecules": "Ge₂H₈PO₇Cl + 3 H₂O", "free_energy_at_25_C_kJ_per_mol": {"ωB97M-V": 19.0, "PBE0-D3(BJ)": 18.2, "r²SCAN-D4": 13.5, "LC-ωPBE-D3(BJ)": 20.4, "ωB97M-V in C-PCM": 15.6}, "energy_without_thermal_terms_by_ωB97M-V_kJ_per_mol": -52.8, "centre": "Ge2", "centre's_charge": 1.61, "centre's_neighbours": [{"atoms": "Ge2–O5", "group": "OH(Ge), which leaves", "length_ang": 1.986, "bond_order": 0.42, "charge": -0.78, "hydrogen_bonds_accepted": 0}, {"atoms": "Ge2–O1", "group": "OH", "length_ang": 1.794, "bond_order": 0.74, "charge": -0.82, "hydrogen_bonds_accepted": 1, "angle_from_the_leaving_atom": 84}, {"atoms": "Ge2–O3", "group": "OH", "length_ang": 1.798, "bond_order": 0.74, "charge": -0.82, "hydrogen_bonds_accepted": 1, "angle_from_the_leaving_atom": 89}, {"atoms": "Ge2–Cl4", "group": "Cl", "length_ang": 2.273, "bond_order": 0.7, "charge": -0.45, "hydrogen_bonds_accepted": 0, "angle_from_the_leaving_atom": 178}, {"atoms": "Ge2–O10", "group": "O(P)", "length_ang": 1.819, "bond_order": 0.62, "charge": -0.94, "hydrogen_bonds_accepted": 0, "angle_from_the_leaving_atom": 89}]}, {"point": "saddle 3", "what": "Between the two ends of its descents, Ge2–O5 breaks.", "unstable_mode_per_cm": "62i", "that_mode_mostly_changes": ["Ge2–O5"], "free_energy_at_25_C_kJ_per_mol": {"ωB97M-V": 29.1, "PBE0-D3(BJ)": 25.2, "r²SCAN-D4": 22.1, "LC-ωPBE-D3(BJ)": 28.4, "ωB97M-V in C-PCM": 32.0}, "energy_without_thermal_terms_by_ωB97M-V_kJ_per_mol": -38.3, "centre": "Ge2", "centre's_charge": 1.62, "centre's_neighbours": [{"atoms": "Ge2–O5", "group": "OH(Ge), which leaves", "length_ang": 2.87, "bond_order": 0.06, "charge": -0.83, "hydrogen_bonds_accepted": 1}, {"atoms": "Ge2–O1", "group": "OH", "length_ang": 1.759, "bond_order": 0.82, "charge": -0.83, "hydrogen_bonds_accepted": 0, "angle_from_the_leaving_atom": 71}, {"atoms": "Ge2–O3", "group": "OH", "length_ang": 1.774, "bond_order": 0.77, "charge": -0.81, "hydrogen_bonds_accepted": 1, "angle_from_the_leaving_atom": 79}, {"atoms": "Ge2–Cl4", "group": "Cl", "length_ang": 2.148, "bond_order": 0.9, "charge": -0.32, "hydrogen_bonds_accepted": 0, "angle_from_the_leaving_atom": 176}, {"atoms": "Ge2–O10", "group": "O(P)", "length_ang": 1.791, "bond_order": 0.67, "charge": -0.94, "hydrogen_bonds_accepted": 0, "angle_from_the_leaving_atom": 77}]}, {"point": "the products' complex", "molecules": "GeH₄PO₆Cl + GeH₄O + 3 H₂O", "free_energy_at_25_C_kJ_per_mol": {"ωB97M-V": 22.9, "PBE0-D3(BJ)": 14.6, "r²SCAN-D4": 15.3, "LC-ωPBE-D3(BJ)": 21.0, "ωB97M-V in C-PCM": 25.6}, "energy_without_thermal_terms_by_ωB97M-V_kJ_per_mol": -45.9, "centre": "Ge2", "centre's_charge": 1.62, "centre's_neighbours": [{"atoms": "Ge2–O5", "group": "OH(Ge), which leaves", "length_ang": 3.668, "bond_order": 0, "charge": -0.84, "hydrogen_bonds_accepted": 1}, {"atoms": "Ge2–O1", "group": "OH", "length_ang": 1.743, "bond_order": 0.86, "charge": -0.87, "hydrogen_bonds_accepted": 0}, {"atoms": "Ge2–O3", "group": "OH", "length_ang": 1.754, "bond_order": 0.83, "charge": -0.86, "hydrogen_bonds_accepted": 0}, {"atoms": "Ge2–Cl4", "group": "Cl", "length_ang": 2.162, "bond_order": 0.85, "charge": -0.34, "hydrogen_bonds_accepted": 0}, {"atoms": "Ge2–O10", "group": "O(P)", "length_ang": 1.801, "bond_order": 0.65, "charge": -0.94, "hydrogen_bonds_accepted": 0}]}], "barrier": {"at_25_C_kJ_per_mol": {"ωB97M-V": 29.1, "PBE0-D3(BJ)": 25.2, "r²SCAN-D4": 27.5, "LC-ωPBE-D3(BJ)": 28.4, "ωB97M-V in C-PCM": 38.1}, "range_over_the_methods_kJ_per_mol": 12.9, "that_range_as_percent_of_ωB97M-V's_barrier": 44, "by_ωB97M-V_it_runs": "from the separate reactants to saddle 3", "its_parts_by_ωB97M-V_kJ_per_mol": {"energy_in_a_vacuum": -135.6, "the_continuum": 97.3, "zero_point_energy": 7.2, "thermal_enthalpy": -3.1, "minus_T_times_entropy": 63.3}, "the_same_rise_by_the_structures'_B3LYP-D4_kJ_per_mol": 23.9}, "rates": [{"celsius": 25, "barrier_by_ωB97M-V_kJ_per_mol": 29.1, "log10_of_the_rate_per_second_with_1_mol_per_L_of_etchant": {"ωB97M-V": 7.7, "PBE0-D3(BJ)": 8.4, "r²SCAN-D4": 8.0, "LC-ωPBE-D3(BJ)": 7.8, "ωB97M-V in C-PCM": 6.1}, "log10_of_the_dilute_rate_constant_from_the_separate_reactants_by_ωB97M-V_L_per_mol_s": 7.7}, {"celsius": 80, "barrier_by_ωB97M-V_kJ_per_mol": 41.1, "log10_of_the_rate_per_second_with_1_mol_per_L_of_etchant": {"ωB97M-V": 6.8, "PBE0-D3(BJ)": 7.4, "r²SCAN-D4": 7.8, "LC-ωPBE-D3(BJ)": 6.9, "ωB97M-V in C-PCM": 6.4}}, {"celsius": 160, "barrier_by_ωB97M-V_kJ_per_mol": 58.7, "log10_of_the_rate_per_second_with_1_mol_per_L_of_etchant": {"ωB97M-V": 5.9, "PBE0-D3(BJ)": 6.3, "r²SCAN-D4": 6.7, "LC-ωPBE-D3(BJ)": 6.0, "ωB97M-V in C-PCM": 5.5}}], "net_reaction": {"about": "That bond's reaction with the neutral reagent, between separate molecules in the continuum with no explicit water, each at 1 mol/L but for water, which is pure. Against eight measured equilibria, ωB97M-V's net reactions are 28 kJ/mol (109%) too favourable for the four in which HF replaces a borate's OH, and 6 (47%) off on average for the rest.", "smiles": "O=P(O)(O)O + [OH][Ge]([OH])([Cl])[O][GeH3] >> O=P(O)(O)[O][Ge]([OH])([OH])[Cl] + [OH][GeH3]", "free_energy_at_25_C_kJ_per_mol": {"ωB97M-V": 8.8, "PBE0-D3(BJ)": 8.4, "r²SCAN-D4": 9.5, "LC-ωPBE-D3(BJ)": 7.7, "CCSD(T)": 10.8, "ωB97M-V in C-PCM": 14.6}, "energy_without_thermal_terms_by_ωB97M-V_kJ_per_mol": 7.9}, "starts_in_the_search": 10064, "series": ["Ge–OGeH₃, with OH or Cl on the centre, in which what changes is the number of Cl groups on the centre", "GeCl(OH)₂–OGeH₃ with each etchant"], "structures_ang": {"the separate cluster": ["O -0.994 -0.337 2.290", "Ge -0.953 -0.440 0.524", "O -1.861 -1.930 0.244", "Cl -1.999 1.265 -0.340", "O 0.660 -0.528 -0.144", "Ge 1.703 0.729 -0.987", "H -0.511 0.433 2.636", "H -1.885 -2.186 -0.693", "H 1.731 1.970 -0.084", "H 1.052 1.004 -2.349", "H 3.057 0.020 -1.094"], "the reactants' complex": ["O -0.971 -1.744 -0.276", "Ge -0.102 -1.092 -1.674", "O -0.624 0.516 -2.159", "Cl -0.399 -2.389 -3.393", "O 1.617 -1.084 -1.293", "Ge 2.902 -2.394 -1.481", "O 0.378 2.601 0.720", "P -1.128 2.297 1.016", "O -1.748 3.683 1.449", "O -1.229 1.379 2.271", "O -1.886 1.802 -0.170", "O -3.316 -0.532 0.026", "O 0.074 -0.783 2.105", "O 2.054 0.644 0.743", "H -1.901 -1.372 -0.206", "H -1.079 1.006 -1.420", "H 2.262 -3.712 -1.028", "H 3.293 -2.398 -2.964", "H 4.015 -1.899 -0.555", "H 1.042 1.823 0.706", "H -1.330 4.113 2.216", "H -0.723 0.466 2.222", "H -3.919 -0.601 -0.730", "H -2.923 0.371 -0.035", "H -0.284 -1.222 1.296", "H 0.933 -0.411 1.807", "H 2.003 0.059 -0.056", "H 2.988 0.874 0.865"], "saddle 1": ["O -0.650 1.863 1.933", "Ge -1.578 1.041 0.674", "O -1.797 1.895 -0.877", "Cl -3.577 1.075 1.579", "O -1.208 -0.685 0.467", "Ge -2.400 -2.116 0.418", "O 1.793 0.908 -2.515", "P 1.619 0.348 -1.065", "O 0.846 -1.029 -1.167", "O 3.090 0.018 -0.673", "O 0.889 1.269 -0.144", "O 0.759 -1.403 2.426", "O 3.294 -1.308 1.496", "O -0.397 2.050 -3.255", "H 0.276 1.897 1.623", "H -2.736 2.066 -1.064", "H -1.504 -3.230 -0.127", "H -3.532 -1.703 -0.528", "H -2.854 -2.334 1.864", "H 0.955 1.382 -2.864", "H 0.029 -1.009 -0.589", "H -0.282 2.992 -3.456", "H 0.640 -0.752 3.134", "H 0.106 -1.144 1.742", "H 2.365 -1.367 1.850", "H 3.197 -0.529 0.197", "H -0.908 2.025 -2.411", "H 3.568 -2.223 1.331"], "intermediate 1": ["O 1.156 0.274 -2.130", "Ge -0.173 -0.691 -1.394", "O -1.835 -0.749 -2.080", "Cl 0.456 -2.610 -2.596", "O 0.102 -1.444 0.206", "Ge 1.436 -2.597 0.736", "O -0.560 2.706 1.331", "P -1.199 1.396 0.836", "O -0.880 0.241 1.844", "O -0.702 0.980 -0.543", "O -2.719 1.697 0.834", "O -3.991 0.033 -0.598", "O 1.914 2.690 1.645", "O 2.968 0.986 -0.133", "H 1.654 -0.265 -2.766", "H -1.948 -1.531 -2.645", "H 0.954 -4.019 0.430", "H 2.706 -2.204 -0.029", "H 1.524 -2.305 2.239", "H 0.490 2.693 1.478", "H -0.465 -0.545 1.341", "H 2.144 2.366 2.530", "H -3.289 1.018 0.288", "H -4.318 -0.722 -0.084", "H -3.256 -0.326 -1.159", "H 2.312 2.035 1.003", "H 2.332 0.766 -0.853", "H 3.185 0.130 0.269"], "saddle 2": ["O -0.416 -1.841 0.433", "Ge 0.198 -0.735 -0.852", "O -0.812 0.024 -2.124", "Cl 0.717 -2.540 -2.246", "O 1.969 -0.260 -0.754", "Ge 3.481 -1.382 -0.678", "O 0.951 1.996 2.073", "P -0.189 1.093 1.740", "O -0.081 -0.276 2.539", "O -0.295 0.730 0.240", "O -1.536 1.775 2.154", "O -3.630 0.521 1.361", "O -3.409 0.633 -1.327", "O 2.546 1.981 -0.026", "H -0.217 -2.775 0.256", "H -0.809 -0.509 -2.937", "H 3.018 -2.615 0.096", "H 3.881 -1.641 -2.129", "H 4.454 -0.485 0.089", "H 1.992 2.109 0.804", "H -0.236 -1.061 1.946", "H -2.500 0.403 -1.630", "H -2.381 1.265 1.867", "H -3.598 -0.407 1.642", "H -3.564 0.501 0.368", "H -3.994 0.026 -1.805", "H 2.216 0.821 -0.439", "H 2.246 2.650 -0.662"], "intermediate 2": ["O 0.374 -1.024 -2.188", "Ge -0.030 0.537 -1.402", "O -1.397 1.656 -1.740", "Cl 1.373 1.759 -2.706", "O -1.268 -0.562 -0.304", "Ge -2.202 -2.127 -0.693", "O -0.724 0.507 1.965", "P 0.546 1.207 1.595", "O 1.789 0.808 2.442", "O 0.930 0.911 0.098", "O 0.495 2.760 1.770", "O 2.475 -1.621 2.126", "O -1.062 3.853 0.011", "O 1.711 -2.640 -0.279", "H 0.956 -0.897 -2.955", "H -2.217 1.277 -1.377", "H -1.212 -3.280 -0.520", "H -3.327 -2.118 0.345", "H -2.669 -1.910 -2.132", "H 2.162 -1.961 1.245", "H 2.064 -0.186 2.342", "H -0.119 3.233 1.102", "H -0.630 4.588 -0.453", "H 2.059 -2.198 2.787", "H -1.202 3.161 -0.675", "H -1.228 -0.274 0.662", "H 1.103 -3.378 -0.122", "H 1.250 -2.082 -0.943"], "saddle 3": ["O 0.225 -0.076 -2.826", "Ge 0.393 1.213 -1.641", "O -1.052 2.094 -1.110", "Cl 1.580 2.713 -2.617", "O -1.155 -0.911 -0.489", "Ge -2.917 -1.373 -0.666", "O -0.116 0.188 1.729", "P 1.213 0.727 1.328", "O 2.448 -0.036 1.884", "O 1.389 0.679 -0.251", "O 1.488 2.195 1.788", "O 2.424 -2.536 1.465", "O -0.312 3.844 0.967", "O 0.743 -2.881 -0.607", "H -0.308 -0.786 -2.421", "H -1.731 1.489 -0.762", "H -2.988 -1.962 -2.078", "H -3.246 -2.398 0.431", "H -3.739 -0.082 -0.520", "H 1.792 -2.688 0.707", "H 2.438 -1.065 1.738", "H 0.771 2.872 1.510", "H -1.032 3.961 1.608", "H 2.053 -3.026 2.216", "H -0.704 3.330 0.227", "H -0.918 -0.575 0.413", "H 1.226 -2.722 -1.432", "H 0.037 -2.186 -0.588"], "the products' complex": ["O -2.147 0.557 -1.336", "Ge -0.824 1.683 -1.203", "O -1.434 3.154 -0.469", "Cl 0.068 2.078 -3.132", "O -1.391 -1.925 -1.543", "Ge 0.190 -2.288 -2.391", "O -0.480 0.147 1.848", "P 0.785 0.630 1.231", "O 1.964 -0.386 1.246", "O 0.584 1.040 -0.284", "O 1.429 1.876 1.934", "O 1.423 -2.879 1.135", "O 0.410 4.208 1.254", "O -1.232 -2.358 1.148", "H -1.843 -0.401 -1.468", "H -0.761 3.597 0.108", "H -0.145 -2.080 -3.872", "H 1.251 -1.300 -1.887", "H 0.558 -3.743 -2.060", "H 1.740 -1.391 1.170", "H 0.433 -2.880 1.135", "H 1.035 2.774 1.705", "H 0.010 4.707 1.985", "H 1.684 -3.278 0.290", "H 1.070 4.805 0.864", "H -1.366 -2.166 -0.584", "H -1.078 -1.437 1.480", "H -1.933 -2.743 1.696"]}, "run_times": ["search by a learned potential (OrbMol-v2) plus a model of solvation (28 atoms): 608 s on 32 vCPUs (Intel Xeon).", "convergence of saddles, with the descents to their ends, by B3LYP-D4 in C-PCM water, in PySCF, 3 runs (28 atoms): 749 to 1,121 s each on 16 vCPUs (AMD EPYC).", "relaxation of the lowest candidates by B3LYP-D4 in C-PCM water, in PySCF, 6 runs (28 atoms): 173 to 790 s each on 16 vCPUs (AMD EPYC, Intel Xeon).", "vibrations by B3LYP-D4 in C-PCM water, in PySCF, 9 runs (28 atoms): 797 to 1,528 s each on 32 vCPUs (AMD EPYC, Intel Xeon).", "def2-TZVPD single points in PySCF, in four functionals in SMD water, and in ωB97M-V also in C-PCM and a vacuum, 9 runs (28 atoms): 838 to 1,139 s each on 8 vCPUs (AMD EPYC, Intel Xeon).", "search by a learned potential (OrbMol-v2) plus a model of solvation, 3 runs (11 to 17 atoms): 62 to 428 s each on 16 vCPUs (AMD EPYC, Intel Xeon).", "relaxation of the lowest candidates by B3LYP-D4 in C-PCM water, in PySCF, 4 runs (6 to 17 atoms): 22 to 314 s each on 4 vCPUs (AMD EPYC).", "vibrations by B3LYP-D4 in C-PCM water, in PySCF, 3 runs (11 to 17 atoms): 120 to 212 s each on 16 vCPUs (AMD EPYC, Intel Xeon).", "search by a learned potential (OrbMol-v2) plus a model of solvation, 2 runs (6 to 8 atoms): 14 to 161 s each on 4 vCPUs (AMD EPYC).", "vibrations by B3LYP-D4 in C-PCM water, in PySCF, 2 runs (6 to 8 atoms): 29 to 79 s each on 4 vCPUs (AMD EPYC).", "relaxation of the lowest candidates by B3LYP-D4 in C-PCM water, in PySCF (13 atoms): 230 s on 8 vCPUs (AMD EPYC).", "def2-TZVPD single points in PySCF, in four functionals in SMD water, and in ωB97M-V also in C-PCM and a vacuum, 5 runs (6 to 17 atoms): 35 to 256 s each on 4 vCPUs (AMD EPYC)."]}